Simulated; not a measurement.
{"fragment": "CH", "formula": "CH", "covered_by": "I*, 6 in the cell, or 5.8 a nm²", "face": "Ir(111)", "about": "Part of a network of reactions for the thermal atomic layer deposition of Ir on itself. The slab was cut from the crystal at rev-vdW-DF2's lattice (a = 3.859 Å), and is 11.1 Å thick, with its lowest 67% of atoms held. In rev-vdW-DF2's tests of this slab with Cl, CO and an adatom, a finer k-mesh than the energies' moved an energy of adsorption by up to 0.02 eV (1.0%), a wider cell (where the site was the same) by 0.05 eV (2.3%), and more held layers by 0.06 eV (2.9%), where the percentages are of those energies' mean size.", "method": "Plane-wave PAW DFT in our DFT code. rev-vdW-DF2 made the structures and vibrations, from starts that learned potentials proposed, and r²SCAN+rVV10, optB88-vdW and RPBE are single points on those structures. optB88-vdW is close kin to rev-vdW-DF2, so their agreement shows little. RPBE has no dispersion, so it binds large fragments too weakly, to the slab and to each other. A star marks what is adsorbed. Energies are electronic, with no zero-point energy unless they say so. PET-MAD ran with D3 dispersion. The slab is Ir96, with its lowest 64 atoms held, in a cell of 1.03 nm² by 27.5 Å, with a dipole correction. Its k-mesh is 2×2 shifted for structures and 3×3 shifted for energies, which are extrapolated from a Gaussian smearing of 0.2 eV. Each energy had a search for lower electronic states. rev-vdW-DF2's also tested for a magnet, and the other methods have spin only where it found one. In a bond or a structure the slab's atoms are marked (s) and the layer's (l), and z is from the slab's highest atom under the layer alone. Atoms count as bonded within 1.22 times the sum of their covalent radii plus 0.1 Å, and hollows of different stacking aren't told apart. Wavenumbers are with the slab held still, so by the reduced mass the stretch of a bond to one of its atoms is too low, by up to about half where that atom is much the lighter. The layer is held still too, so the stretch of a heavy atom's bond to one of its light atoms can be several times too low. The layer's copies are spectators, and whatever the equation names is added to them. Every structure has that same count, which stay whole on the slab but are arranged anew, and its energy is taken against the layer alone, as its own search arranged it, which needn't be the lowest way. What is added can squeeze the spectators into the rest of a small cell, which can cost more than on a wide face at this coverage. Only a metal atom that is added, bare or in a complex, may bond to spectators, and not if one of its ligands is their like. Any other bond to one counts as another species, and so as another step. Whether such a layer would form, or last at a process's temperature, isn't tested here.", "the_layer_alone_in_rev-vdW-DF2": {"copies_by_their_bonds": {"I to 3 Ir": 4, "I to 2 Ir": 1, "I to 1 Ir": 1}}, "known_errors": ["Against 9 binding energies of H, O and small molecules on Ru, Rh and Ir, derived from measurements, the mean absolute error was 0.33 eV (29% of the mean size) in rev-vdW-DF2, 0.49 (43%) in r²SCAN+rVV10, 0.33 (29%) in optB88-vdW and 0.29 (25%) in RPBE. In rev-vdW-DF2, all of them were too strong. RPBE's error is mostly that of NH₃ and two alkanes, which it binds too weakly or not at all. In rev-vdW-DF2, 7 differences between them of over 0.2 eV (0.61 on average) were 25% off, and 100% had the right sign. So rev-vdW-DF2 missed our pass mark (0.2 eV and 25%, with differences under 50% off and 85% right in sign). Trends between faces are barely tested. No measured case had a halogen, a precursor or a large ligand, or was on Mo or a compound.", "That check is of clean faces. Among spectators only two values were checked, water's binding among O on Ru and CO's barrier to burning among O on Rh (with 0.44 of a layer, against the measured 0.5), and the mean absolute error was 0.18 eV (20% of the mean size) in rev-vdW-DF2, 0.33 (37%) in r²SCAN+rVV10, 0.18 (21%) in optB88-vdW and 0.27 (30%) in RPBE. These are too few for a pass.", "A lower arrangement may exist. A fragment that is no step's reactant has seldom had such a start.", "Of 161 random states and tops on covered faces, a search twice as long from another seed found one lower by over 0.1 eV for 29 (18%), by 1.12 eV at most, and only a higher one for 25. It found one for 1 of the 2 that had none.", "In 14 random cases with no spin in the narrower cells, VASP's r²SCAN+rVV10 gave the saddles' heights over their two ends within 0.008 eV of this program's on average (1.0% of their mean size), and 0.04 eV at worst."], "search": "The learned potential PET-MAD relaxed 56 starts, and then 32 changes to the lowest. Some were set aside, as it bonded to a spectator (6 starts). Another learned potential relaxed the lowest again. DFT relaxed 3 of the proposed structures.", "reaction": "CH4(g) → CH* + 1.5 H2(g)", "its_energy_eV": {"covered": {"rev-vdW-DF2": 0.92, "r²SCAN+rVV10": 0.98, "optB88-vdW": 0.94, "RPBE": 1.37, "range": "0.45 eV, 43% of their mean size (0.06 eV without RPBE)", "signs": "agree"}, "clean": {"rev-vdW-DF2": 0.41, "r²SCAN+rVV10": 0.41, "optB88-vdW": 0.49, "RPBE": 0.82}}, "rise_from_the_clean_face_eV": {"rev-vdW-DF2": 0.51, "r²SCAN+rVV10": 0.57, "optB88-vdW": 0.45, "RPBE": 0.55, "range": "0.12 eV, 23% of their mean size (0.12 eV without RPBE)", "signs": "agree"}, "in_rev-vdW-DF2": {"bonded": "C to 3 Ir", "bonded_on_the_clean_face": "C to 3 Ir", "bonds_to_the_slab_Å": {"C1–Ir(s)": [1.99, 2.0, 2.03]}, "own_bonds_Å": {"C1–H2": 1.1}, "bader_charge_e": -0.31, "bader_charges_e": {"C1": -0.4, "H2": 0.09}, "work_function_eV": {"the_layer_alone": 4.55, "with_it": 4.7}, "wavenumbers_cm-1": "440 470 650 757 807 2986", "to_the_nearest_spectators_Å": ["C1–I(l) 3.57", "C1–I(l) 3.66", "C1–I(l) 4.20"], "structure_Å": "C1 0.00 0.00 1.17; H2 -0.03 -0.02 2.27; Ir(s) -1.33 -0.86 -0.06; Ir(s) 1.44 -0.84 0.00; Ir(s) 0.08 1.56 -0.07; I(l) 3.01 -1.67 2.14; I(l) -0.15 -3.33 2.66; I(l) -3.88 -0.59 2.66"}, "run_times": ["a search for a fragment's layers with the learned potential PET-MAD (106 atoms): 1,643 s on 16 vCPUs (AMD EPYC).", "anneals by molecular dynamics, and relaxations with a learned potential, and not DFT (102 atoms): 94 s on one shared H100.", "relaxations with a learned potential, and not DFT, 2 runs (102 to 104 atoms): 1 s each on one shared H100.", "rev-vdW-DF2 relaxation of a slab in our DFT code, 7 runs (102 to 104 atoms): 102 to 222 s each on 16 vCPUs (AMD EPYC).", "rev-vdW-DF2 single point on a slab in our DFT code, with a search for lower electronic states, 3 runs (102 to 104 atoms): 68 to 1,866 s each on 16 vCPUs (AMD EPYC, Intel Xeon).", "a search for a fragment's poses with the learned potential PET-MAD (98 atoms): 98 s on 16 vCPUs (AMD EPYC).", "a search for a fragment's poses among spectators with the learned potential PET-MAD (104 atoms): 186 s on 16 vCPUs (AMD EPYC).", "r²SCAN+rVV10 single point on a slab in our DFT code, with a search for lower electronic states, 2 runs (102 to 104 atoms): 298 to 312 s each on 16 vCPUs (AMD EPYC).", "optB88-vdW single point on a slab in our DFT code, with a search for lower electronic states, 2 runs (102 to 104 atoms): 108 to 288 s each on 16 vCPUs (AMD EPYC, Intel Xeon).", "RPBE single point on a slab in our DFT code, with a search for lower electronic states, 2 runs (102 to 104 atoms): 72 to 91 s each on 16 vCPUs (AMD EPYC).", "rev-vdW-DF2 force constants of an adsorbate by finite differences in our DFT code (104 atoms): 432 s on 16 vCPUs (Intel Xeon)."]}